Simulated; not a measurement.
{"formula": "VFePt", "space_group": "Cmcm", "property": "Bader charges", "method": {"name": "r²SCAN, with Bader's analysis of the density", "program": "our DFT code", "known_error": "In our tests on over 100 crystals, our DFT code's and VASP's mean charges of an element differed by 0.01 e in the median, and by about 0.3 e at most, in perchlorates, where our DFT code's match a calculation with all the electrons."}, "notes": ["A Bader charge is not an oxidation state: in a salt it's usually smaller, and in an alloy it also counts how the atoms share the space.", "Our own script averages the atoms' charges, and gives any maximum of the density on a bond between two like atoms of a non-metal or metalloid to those atoms.", "Electrons between the atoms, as in an electride, count as an atom's unless the density has a maximum there.", "The values leave out spin–orbit coupling.", "The remaining notes are on the crystal's structure and ground state.", "r²SCAN puts the magnetic metals Cr, Fe and Co too low in energy beside many of their compounds, so one that has been made can seem unstable, most of all where that element is among its competing phases.", "r²SCAN can give a metal moments that are too large, or that the real one lacks, and can choose the wrong order.", "r²SCAN's large moments on V made several metals' volumes over 5% too large in our tests."], "structure": {"cell": {"a": 3.822, "b": 10.974, "c": 3.95}, "sites": [["V", "4c", 0, 0.0958, 0.25], ["Fe", "4c", 0, 0.7505, 0.25], ["Pt", "4c", 0, 0.4129, 0.25]], "relaxed_in": "r²SCAN", "starting_structure": "a calculated one from the Alexandria database"}, "values": {"mean_charges_e": {"V": 1.06, "Fe": 0.22, "Pt": -1.29}, "mean_basin_volumes_Å3": {"V": 10.2, "Fe": 11.5, "Pt": 19.7}}, "ground_state": {"method": "r²SCAN", "program": "our DFT code", "energy_above_hull_meV_per_atom": 83, "magnetic_order": "antiferromagnetic"}, "run_times": {"this_property": ["Our DFT code, r²SCAN single point with Bader charges (12 atoms, 640 k-points, spin-polarised): 69 s on 16 vCPUs (AMD EPYC)."]}}